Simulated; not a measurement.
{"formula": "AgZnScCl6", "space_group": "P-31c", "property": "spin–orbit splittings at the band edges", "method": {"name": "r²SCAN with spin–orbit coupling", "program": "dft", "known_error": "In our tests on 11 semiconductors with no atom heavier than tellurium, r²SCAN's split-off energies were typically 5% under the measured ones (in Carrier and Wei, arXiv:cond-mat/0403409), while its gaps are usually too narrow, and its spin splittings have had only one test against measurement (Sakano et al., arXiv:1205.3005)."}, "notes": ["The bands, and so the gap, were made self-consistent with spin–orbit coupling, with no atom moved.", "The crystal has an inversion, which with time reversal keeps every level twofold, so no band's spins are split.", "The remaining notes are on the crystal's structure and ground state.", "r²SCAN puts Cu's and Ag's filled d levels too high, so such a compound's gap is typically 1 to 2 eV too narrow, and can close."], "structure": {"cell": {"a": 6.338, "c": 11.999}, "sites": [["Ag", "2b", 0, 0, 0], ["Zn", "2c", "1/3", "2/3", 0.25], ["Sc", "2d", "2/3", "1/3", 0.25], ["Cl", "12i", 0.0038, 0.3586, 0.1329]], "relaxed_in": "r²SCAN", "starting_structure": "a calculated one from the Alexandria database"}, "values": {"r²SCAN_gap_without_the_coupling_eV": 3.17, "r²SCAN_gap_with_the_coupling_eV": 3.14, "valence_top_at": "M", "conduction_bottom_at": "Γ", "valence_spin_splitting_meV": 0, "valence_spin_splitting_coefficient_α_eV_Å": 0, "conduction_spin_splitting_meV": 0, "conduction_spin_splitting_coefficient_α_eV_Å": 0}, "ground_state": {"method": "r²SCAN", "program": "dft", "energy_above_hull_meV_per_atom": 23, "magnetic_order": "none"}, "notes_on_the_results": {"notes": ["Without the coupling, neither edge is a threefold level that lies clear of the other bands, so no split-off energy is given."]}, "run_times": {"this_property": ["r²SCAN+SOC single point with band energies (18 atoms, 32 k-points, with a search for the band edges over many further k-points): 13 s on 16 vCPUs (Intel Xeon)."]}}